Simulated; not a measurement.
{"film": "amorphous Ga–Zn oxide (Ga:Zn = 1:5)", "defect": "none", "method": "Plane-wave PAW DFT in VASP 6.6.1, with the potentials In_d, Ga_d_GW, Zn, O and H, at 450 eV, in a periodic amorphous cell of about 72 metal atoms, made self-consistent at the one k-point (¼, ¼, ¼). Each run begins with a rough one in PBEsol, which in a charged cell gives a BRMIX warning, as it starts from neutral atoms. Every run is a single point at a structure that r²SCAN relaxed in our DFT code, in a cell that a learned potential had quenched. The O K edge is the absorption of X-rays by one O's 1s electron, in the dipole approximation, as the mean of three polarisations. The cell is made self-consistent, without spin, with a whole 1s electron or half of one taken from that O and from the cell, in the meta-GGA r²SCAN or LAK. With that density held, the empty levels are found at four special k-points. A line's energy is its level, plus the cost in total energy of the whole hole in the same functional, plus one constant for each method, which puts crystalline ZnO's highest peak at 537.6 eV, the median of seven published spectra, which span 1.1 eV. Lines are Gaussians, 1 eV wide at half height, and there are no vibrations or excitations of a second electron. Everything is for 528 to 548 eV. The edge is where the cross-section first reaches 0.25 Mb, the mean energy is weighted by it, and a peak is a maximum that stands out by 3% of the highest. An initial-state shift is the depth of r²SCAN's 1s level with no hole, less the mean in the perfect cell. The O were drawn at random. In, Ga and Zn count as bonded to O within 2.65, 2.35 and 2.5 Å, and to H within 2.45, 2.2 and 2.25, and H to O within 1.3.", "film's_making": "The film is modelled by 7 cubic, periodic and stoichiometric cells of 150 atoms, with no surface and no hydrogen of their own. A learned potential cooled each from a melt, at 30 K/ps from 1,900 to 700 K, at no pressure. Most compositions were cooled more slowly, but those like this one then tend to crystallise. 1 more of this film's cells was dropped for beginning to crystallise. r²SCAN relaxed the cells to zero pressure, though a cube keeps a shear stress of about 1 GPa, and aged them: it put a vacancy (neutral, and +2) or a proton at each O, or a hydride beside each metal atom, relaxed, undid that and relaxed again, and kept any form that was over 0.04 eV lower with no O–O or metal–metal bond. A wider search can still find lower ones. A sputtered or ALD film isn't made so, and its structure may differ.", "known_errors": "At three sites in r²SCAN with a whole hole, a 3×3×3 mesh in place of the four k-points changed the cross-section by 1% on average, and moved the edge and peaks by at most 0.1 eV, though a faint peak can come or go. No larger cell was tried, and no second code has repeated a spectrum.", "lab_check": "Six measured peaks of crystalline β-Ga₂O₃, In₂O₃ and Mg(OH)₂ were compared with our nearest ones. On the scale that we had fixed beforehand, from the highest peaks of ZnO and MgO, r²SCAN's with a whole hole were 1.0 eV off on average, or 30% of the peaks' spacing, which misses our bar of 15%. That matched different peaks of MgO, so after seeing the spectra we set the scale here on ZnO alone. On it the miss is 0.5 eV (15%) with a whole hole in either functional, which is no fresh test. Half a hole does as well on the oxides, but gives no separate first peak in the hydroxide. The heights weren't checked, and we found no measured spectrum of a film like these or of a defect.", "series": "O K edges: perfect cells of amorphous Ga–Zn oxide (Ga:Zn = 1:5)", "cell": {"name": "cell 5", "atoms": "Ga12 Zn60 O78", "side_Å": 12.34, "film's_density_g/cm³": 5.27}, "atoms": [{"O": "atom 120", "neighbours_(and_how_many_O_each_metal_has)": "Ga at 1.79 Å (4 O), Ga at 1.83 Å (4 O), Zn at 2.12 Å (5 O)", "initial-state_shift_in_r²SCAN_eV": 0.1, "cross-section_in_Mb_at_every_0.5_eV_from_528_eV": {"r²SCAN, whole hole": "0.00 0.00 0.00 0.00 0.00 0.00 0.02 0.09 0.19 0.32 0.51 0.75 0.92 0.99 0.93 0.80 0.69 0.68 0.78 0.87 0.89 0.88 0.77 0.63 0.56 0.55 0.52 0.50 0.49 0.46 0.39 0.35 0.35 0.37 0.39 0.42 0.45 0.44 0.39 0.37 0.36"}, "peaks_in_eV_(and_Mb)": {"r²SCAN, whole hole": "534.5 (0.99), 538.0 (0.90), 546.1 (0.45)", "r²SCAN, half a hole": "534.6 (0.96), 538.5 (1.07), 545.9 (0.53)", "LAK, whole hole": "534.3 (0.98), 537.8 (0.86), 546.1 (0.43)"}, "edge_eV": {"r²SCAN, whole hole": 532.23, "r²SCAN, half a hole": 532.3, "LAK, whole hole": 532.15}, "mean_energy_eV": {"r²SCAN, whole hole": 538.93, "r²SCAN, half a hole": 539.31, "LAK, whole hole": 538.87}}, {"O": "atom 143", "neighbours_(and_how_many_O_each_metal_has)": "Zn at 1.84 Å (4 O), Zn at 1.98 Å (4 O), Zn at 1.99 Å (4 O), Zn at 2.09 Å (4 O)", "initial-state_shift_in_r²SCAN_eV": -0.05, "cross-section_in_Mb_at_every_0.5_eV_from_528_eV": {"r²SCAN, whole hole": "0.00 0.00 0.00 0.00 0.00 0.01 0.04 0.10 0.24 0.41 0.62 0.80 0.82 0.86 0.99 1.10 1.08 0.98 0.88 0.70 0.55 0.53 0.61 0.62 0.53 0.47 0.46 0.45 0.41 0.38 0.36 0.34 0.33 0.35 0.42 0.44 0.40 0.38 0.38 0.38 0.39"}, "peaks_in_eV_(and_Mb)": {"r²SCAN, whole hole": "535.7 (1.11), 539.3 (0.63), 545.3 (0.44)", "r²SCAN, half a hole": "536.5 (1.20), 539.1 (0.82), 545.0 (0.49)", "LAK, whole hole": "535.5 (1.07), 539.2 (0.62), 545.3 (0.43)"}, "edge_eV": {"r²SCAN, whole hole": 532.04, "r²SCAN, half a hole": 531.96, "LAK, whole hole": 531.91}, "mean_energy_eV": {"r²SCAN, whole hole": 538.65, "r²SCAN, half a hole": 538.85, "LAK, whole hole": 538.57}}, {"O": "atom 96", "neighbours_(and_how_many_O_each_metal_has)": "Ga at 1.92 Å (4 O), Zn at 1.93 Å (4 O), Zn at 2.10 Å (4 O), Zn at 2.13 Å (4 O)", "initial-state_shift_in_r²SCAN_eV": 0.19, "cross-section_in_Mb_at_every_0.5_eV_from_528_eV": {"r²SCAN, whole hole": "0.00 0.00 0.00 0.00 0.00 0.00 0.01 0.05 0.16 0.40 0.75 1.02 1.07 0.98 0.94 1.00 0.97 0.84 0.73 0.72 0.71 0.66 0.65 0.62 0.51 0.45 0.46 0.49 0.51 0.48 0.45 0.46 0.45 0.37 0.31 0.29 0.30 0.30 0.33 0.35 0.35"}, "peaks_in_eV_(and_Mb)": {"r²SCAN, whole hole": "533.8 (1.08), 535.7 (1.01), 541.9 (0.51)", "r²SCAN, half a hole": "535.4 (1.14), 541.6 (0.67)", "LAK, whole hole": "533.7 (1.01), 535.6 (0.97), 541.9 (0.50)"}, "edge_eV": {"r²SCAN, whole hole": 532.22, "r²SCAN, half a hole": 532.18, "LAK, whole hole": 532.09}, "mean_energy_eV": {"r²SCAN, whole hole": 538.5, "r²SCAN, half a hole": 538.83, "LAK, whole hole": 538.45}}, {"O": "atom 93", "neighbours_(and_how_many_O_each_metal_has)": "Ga at 1.88 Å (4 O), Zn at 1.99 Å (4 O), Zn at 2.00 Å (4 O), Zn at 2.08 Å (5 O)", "initial-state_shift_in_r²SCAN_eV": 0.35, "cross-section_in_Mb_at_every_0.5_eV_from_528_eV": {"r²SCAN, whole hole": "0.00 0.00 0.00 0.00 0.00 0.00 0.00 0.02 0.07 0.18 0.35 0.58 0.84 1.09 1.23 1.23 1.09 0.90 0.93 1.11 1.03 0.78 0.59 0.52 0.47 0.42 0.41 0.43 0.44 0.44 0.43 0.45 0.46 0.44 0.40 0.36 0.32 0.29 0.29 0.32 0.34"}, "peaks_in_eV_(and_Mb)": {"r²SCAN, whole hole": "535.2 (1.25), 537.6 (1.12), 543.9 (0.46)", "r²SCAN, half a hole": "535.5 (1.26), 537.7 (1.40), 543.6 (0.60)", "LAK, whole hole": "535.1 (1.20), 537.5 (1.07), 543.9 (0.45)"}, "edge_eV": {"r²SCAN, whole hole": 532.74, "r²SCAN, half a hole": 532.69, "LAK, whole hole": 532.66}, "mean_energy_eV": {"r²SCAN, whole hole": 538.71, "r²SCAN, half a hole": 539.1, "LAK, whole hole": 538.67}}, {"O": "atom 94", "neighbours_(and_how_many_O_each_metal_has)": "Zn at 1.95 Å (4 O), Zn at 1.97 Å (4 O), Zn at 2.00 Å (4 O), Zn at 2.14 Å (4 O)", "initial-state_shift_in_r²SCAN_eV": 0.03, "cross-section_in_Mb_at_every_0.5_eV_from_528_eV": {"r²SCAN, whole hole": "0.00 0.00 0.00 0.00 0.00 0.01 0.03 0.12 0.32 0.60 0.84 0.97 1.00 0.87 0.75 0.73 0.71 0.68 0.74 0.87 0.80 0.64 0.59 0.56 0.51 0.53 0.58 0.57 0.52 0.53 0.56 0.55 0.48 0.39 0.34 0.31 0.28 0.27 0.28 0.31 0.33"}, "peaks_in_eV_(and_Mb)": {"r²SCAN, whole hole": "533.8 (1.01), 537.6 (0.87), 541.1 (0.59), 543.1 (0.57)", "r²SCAN, half a hole": "533.9 (0.99), 537.4 (1.05), 540.8 (0.73), 543.0 (0.74)", "LAK, whole hole": "533.7 (0.94), 537.5 (0.83), 541.2 (0.57), 543.1 (0.54)"}, "edge_eV": {"r²SCAN, whole hole": 531.86, "r²SCAN, half a hole": 531.69, "LAK, whole hole": 531.68}, "mean_energy_eV": {"r²SCAN, whole hole": 538.55, "r²SCAN, half a hole": 538.8, "LAK, whole hole": 538.5}}, {"O": "atom 86", "neighbours_(and_how_many_O_each_metal_has)": "Zn at 1.92 Å (4 O), Zn at 1.92 Å (3 O), Zn at 1.99 Å (4 O), Zn at 2.08 Å (4 O)", "initial-state_shift_in_r²SCAN_eV": -0.45, "cross-section_in_Mb_at_every_0.5_eV_from_528_eV": {"r²SCAN, whole hole": "0.00 0.00 0.00 0.00 0.00 0.01 0.04 0.10 0.20 0.35 0.51 0.63 0.72 0.79 0.84 0.84 0.83 0.97 1.19 1.25 1.09 0.90 0.78 0.63 0.49 0.44 0.42 0.40 0.42 0.44 0.43 0.41 0.39 0.37 0.35 0.32 0.29 0.27 0.27 0.28 0.28"}, "peaks_in_eV_(and_Mb)": {"r²SCAN, whole hole": "537.4 (1.25)", "r²SCAN, half a hole": "537.4 (1.37)", "LAK, whole hole": "537.3 (1.19), 542.5 (0.42)"}, "edge_eV": {"r²SCAN, whole hole": 532.18, "r²SCAN, half a hole": 532.0, "LAK, whole hole": 532.0}, "mean_energy_eV": {"r²SCAN, whole hole": 538.59, "r²SCAN, half a hole": 538.95, "LAK, whole hole": 538.5}}, {"O": "atom 146", "neighbours_(and_how_many_O_each_metal_has)": "Ga at 1.85 Å (4 O), Zn at 1.91 Å (4 O), Zn at 2.04 Å (4 O), Zn at 2.09 Å (4 O)", "initial-state_shift_in_r²SCAN_eV": 0.32, "cross-section_in_Mb_at_every_0.5_eV_from_528_eV": {"r²SCAN, whole hole": "0.00 0.00 0.00 0.00 0.00 0.00 0.00 0.02 0.06 0.16 0.32 0.56 0.84 0.97 1.07 1.09 0.92 0.89 0.98 1.08 1.07 1.01 0.92 0.77 0.59 0.45 0.41 0.42 0.43 0.42 0.38 0.36 0.34 0.32 0.33 0.33 0.31 0.30 0.30 0.29 0.26"}, "peaks_in_eV_(and_Mb)": {"r²SCAN, whole hole": "535.3 (1.11), 537.7 (1.09)", "r²SCAN, half a hole": "535.2 (1.01), 538.2 (1.38)", "LAK, whole hole": "535.3 (1.03), 537.6 (1.04)"}, "edge_eV": {"r²SCAN, whole hole": 532.81, "r²SCAN, half a hole": 532.78, "LAK, whole hole": 532.69}, "mean_energy_eV": {"r²SCAN, whole hole": 538.69, "r²SCAN, half a hole": 539.1, "LAK, whole hole": 538.64}}, {"O": "atom 149", "neighbours_(and_how_many_O_each_metal_has)": "Ga at 1.82 Å (4 O), Zn at 1.97 Å (4 O), Zn at 2.04 Å (4 O), Zn at 2.07 Å (4 O)", "initial-state_shift_in_r²SCAN_eV": 0.32, "cross-section_in_Mb_at_every_0.5_eV_from_528_eV": {"r²SCAN, whole hole": "0.00 0.00 0.00 0.00 0.00 0.00 0.00 0.03 0.08 0.20 0.37 0.52 0.66 0.84 0.99 1.08 1.09 1.07 1.12 1.19 1.19 1.00 0.81 0.71 0.60 0.49 0.41 0.36 0.35 0.35 0.36 0.36 0.32 0.29 0.28 0.28 0.30 0.30 0.29 0.28 0.28"}, "peaks_in_eV_(and_Mb)": {"r²SCAN, whole hole": "537.7 (1.21)", "r²SCAN, half a hole": "537.9 (1.49)", "LAK, whole hole": "537.7 (1.18)"}, "edge_eV": {"r²SCAN, whole hole": 532.66, "r²SCAN, half a hole": 532.7, "LAK, whole hole": 532.56}, "mean_energy_eV": {"r²SCAN, whole hole": 538.59, "r²SCAN, half a hole": 539.02, "LAK, whole hole": 538.53}}], "mean_spectrum_of_those_atoms": {"cross-section_in_Mb_at_every_0.5_eV_from_528_eV": {"r²SCAN, whole hole": "0.00 0.00 0.00 0.00 0.00 0.00 0.02 0.07 0.17 0.33 0.53 0.73 0.86 0.93 0.97 0.98 0.92 0.88 0.92 0.97 0.92 0.80 0.72 0.63 0.53 0.47 0.46 0.45 0.45 0.44 0.42 0.41 0.39 0.37 0.35 0.35 0.33 0.32 0.32 0.32 0.32", "r²SCAN, half a hole": "0.00 0.00 0.00 0.00 0.00 0.02 0.05 0.11 0.20 0.33 0.48 0.63 0.75 0.86 0.95 0.98 0.93 0.95 1.07 1.15 1.14 1.07 0.99 0.85 0.71 0.64 0.62 0.60 0.58 0.56 0.55 0.52 0.48 0.45 0.42 0.41 0.39 0.38 0.38 0.37 0.37", "LAK, whole hole": "0.00 0.00 0.00 0.00 0.00 0.01 0.03 0.09 0.21 0.37 0.56 0.73 0.84 0.89 0.93 0.93 0.87 0.84 0.89 0.93 0.87 0.77 0.69 0.61 0.51 0.46 0.45 0.44 0.43 0.42 0.41 0.39 0.38 0.35 0.34 0.33 0.32 0.31 0.31 0.32 0.32"}, "peaks_in_eV_(and_Mb)": {"r²SCAN, whole hole": "535.3 (0.99), 537.5 (0.97)", "r²SCAN, half a hole": "535.3 (0.98), 537.6 (1.15)", "LAK, whole hole": "535.3 (0.94), 537.4 (0.93)"}, "edge_eV": {"r²SCAN, whole hole": 532.28, "r²SCAN, half a hole": 532.21, "LAK, whole hole": 532.15}, "mean_energy_eV": {"r²SCAN, whole hole": 538.65, "r²SCAN, half a hole": 538.99, "LAK, whole hole": 538.59}}, "run_times": ["r²SCAN ground state, with core levels and field gradients, in VASP (150 atoms): 395 s on 16 vCPUs (AMD EPYC).", "r²SCAN single point with a core hole, and its absorption at that density, in VASP, 8 runs (150 atoms): 998 to 1,499 s each on 16 vCPUs (AMD EPYC, Intel Xeon).", "r²SCAN single point with half a core hole, and its absorption at that density, in VASP, 8 runs (150 atoms): 864 to 1,850 s each on 16 vCPUs (AMD EPYC, Intel Xeon).", "LAK single point with a core hole, and its absorption at that density, in VASP, 8 runs (150 atoms): 913 to 2,525 s each on 16 vCPUs (AMD EPYC, Intel Xeon).", "LAK ground state, with core levels and field gradients, in VASP (150 atoms): 449 s on 16 vCPUs (Intel Xeon)."]}